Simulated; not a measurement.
{"formula": "CsCoCl3·2H2O", "space_group": "Pcca", "property": "infrared spectrum", "method": {"name": "r²SCAN+U (U = 2.3 eV on Co), from the harmonic vibrations at Γ and the Born charges, with those charges from Berry phases, and with the electronic permittivity in HSE06", "program": "dft", "known_error": "In our tests of r²SCAN on 200 measured infrared and Raman lines of 41 crystals, half of the frequencies were within 1.6% and nine in ten within 7%, soft ones worst, but no intensity was compared with a measurement; none of those tests was on a magnet."}, "notes": ["In our tests HSE06's electronic permittivity was 5% below the measured one in MnO, and 7 to 25% below PBEsol+U's in four oxides.", "By symmetry, the optical modes are 15Ag + 16B1g + 17B2g + 18B3g, seen in Raman spectra alone; 15B1u + 16B2u + 17B3u, seen in infrared spectra alone; and 15Au, seen in neither.", "Only a few kinds of bond are examined in naming a mode's motion, so it may also stretch others.", "The lines are at their harmonic, transverse frequencies. Stability away from Γ wasn't calculated. Intensities are areas, averaged over directions and for a mole of the formula as it's written. A relative one has the largest as 100, and is null where symmetry forbids the line. Brackets give the direction of the field that is absorbed. Only the main shares of the kinetic energy are given.", "Harmonic stretches of bonds to H lie several per cent above the real ones.", "The remaining notes are on the crystal's structure and ground state.", "In our tests on five chlorides and bromides, the gap in r²SCAN with a U was up to 1.5 eV too narrow.", "r²SCAN+U can choose the wrong magnetic order, or give one to a crystal that really has none."], "structure": {"cell": {"a": 8.841, "b": 7.208, "c": 11.461}, "sites": [["Cs", "4d", 0.25, 0, 0.1476], ["Co", "4c", 0, 0.4779, 0.25], ["O", "8f", 0.0653, 0.3097, 0.8652], ["H", "8f", 0.0201, 0.3162, 0.9429], ["H", "8f", 0.1748, 0.3025, 0.8777], ["Cl", "4e", 0.25, 0.5, 0.1521], ["Cl", "8f", 0.0868, 0.241, 0.389]], "relaxed_in": "r²SCAN+U (U = 2.3 eV on Co)", "starting_structure": "a calculated one from the Materials Cloud three-dimensional crystals database, as copied in the data set Massive Atomic Diversity"}, "values": {"infrared_active_lines": 48, "strongest_line_cm-1": 3446, "its_intensity_km_per_mol": 2534, "total_intensity_km_per_mol": 7246, "highest_polar_longitudinal_frequency_cm-1": 3549, "lines": [{"frequency_cm-1": 29, "symmetry": "B3g", "relative_intensity": null, "raman_active": true, "kinetic_energy": "Cs 84%"}, {"frequency_cm-1": 33, "symmetry": "B2g", "relative_intensity": null, "raman_active": true, "kinetic_energy": "Cs 51%, Cl 26%"}, {"frequency_cm-1": 34, "symmetry": "B3u (∥ a)", "relative_intensity": 0, "raman_active": false, "kinetic_energy": "Cs 80%"}, {"frequency_cm-1": 41, "symmetry": "Ag", "relative_intensity": null, "raman_active": true, "kinetic_energy": "Cs 97%"}, {"frequency_cm-1": 43, "symmetry": "B3g", "relative_intensity": null, "raman_active": true, "kinetic_energy": "Cs 43%, Cl 25%, Co 21%"}, {"frequency_cm-1": 43, "symmetry": "B1g", "relative_intensity": null, "raman_active": true, "kinetic_energy": "Cs 88%"}, {"frequency_cm-1": 45, "symmetry": "B2u (∥ b)", "relative_intensity": 0, "raman_active": false, "kinetic_energy": "Cs 91%"}, {"frequency_cm-1": 46, "symmetry": "Au", "relative_intensity": null, "raman_active": false, "kinetic_energy": "Cs 95%"}, {"frequency_cm-1": 49, "symmetry": "B2g", "relative_intensity": null, "raman_active": true, "kinetic_energy": "Cs 82%"}, {"frequency_cm-1": 52, "symmetry": "B1u (∥ c)", "relative_intensity": 0, "raman_active": false, "kinetic_energy": "Cs 58%, Cl 19%, Co 16%"}, {"frequency_cm-1": 67, "symmetry": "B3g", "relative_intensity": null, "raman_active": true, "kinetic_energy": "Cs 58%, Cl 20%"}, {"frequency_cm-1": 68, "symmetry": "B3u (∥ a)", "relative_intensity": 0, "raman_active": false, "kinetic_energy": "Cs 59%, Cl 21%"}, {"frequency_cm-1": 69, "symmetry": "B1g", "relative_intensity": null, "raman_active": true, "kinetic_energy": "Cl 52%, Co 19%, O 18%"}, {"frequency_cm-1": 73, "symmetry": "B3u (∥ a)", "relative_intensity": 0, "raman_active": false, "kinetic_energy": "Co 36%, Cl 28%, O 21%"}, {"frequency_cm-1": 77, "symmetry": "Au", "relative_intensity": null, "raman_active": false, "kinetic_energy": "Cl 45%, Co 29%, O 21%"}, {"frequency_cm-1": 78, "symmetry": "B2g", "relative_intensity": null, "raman_active": true, "kinetic_energy": "Cs 61%, Cl 19%"}, {"frequency_cm-1": 81, "symmetry": "Ag", "relative_intensity": null, "raman_active": true, "kinetic_energy": "Cl 40%, Co 36%, O 22%"}, {"frequency_cm-1": 81, "symmetry": "B2u (∥ b)", "relative_intensity": 1, "raman_active": false, "kinetic_energy": "Cs 60%, Cl 23%"}, {"frequency_cm-1": 83, "symmetry": "B3g", "relative_intensity": null, "raman_active": true, "kinetic_energy": "Cl 55%, O 23%"}, {"frequency_cm-1": 93, "symmetry": "B1u (∥ c)", "relative_intensity": 0, "raman_active": false, "kinetic_energy": "Cl 65%, O 30%"}, {"frequency_cm-1": 97, "symmetry": "B3u (∥ a)", "relative_intensity": 0, "raman_active": false, "kinetic_energy": "Cl 70%, O 22%"}, {"frequency_cm-1": 101, "symmetry": "B1g", "relative_intensity": null, "raman_active": true, "kinetic_energy": "Cl 66%, Co 20%"}, {"frequency_cm-1": 107, "symmetry": "B3g", "relative_intensity": null, "raman_active": true, "kinetic_energy": "Cl 55%, Co 37%"}, {"frequency_cm-1": 110, "symmetry": "B2u (∥ b)", "relative_intensity": 0, "raman_active": false, "kinetic_energy": "Cl 70%, O 20%"}, {"frequency_cm-1": 112, "symmetry": "B3g", "relative_intensity": null, "raman_active": true, "kinetic_energy": "Cl 77%, Co 16%"}, {"frequency_cm-1": 114, "symmetry": "B1g", "relative_intensity": null, "raman_active": true, "kinetic_energy": "Cl 69%, Co 17%"}, {"frequency_cm-1": 116, "symmetry": "Ag", "relative_intensity": null, "raman_active": true, "kinetic_energy": "Cl 77%, O 19%"}, {"frequency_cm-1": 117, "symmetry": "B3u (∥ a)", "relative_intensity": 0, "raman_active": false, "kinetic_energy": "Cl 91%"}, {"frequency_cm-1": 122, "symmetry": "Au", "relative_intensity": null, "raman_active": false, "kinetic_energy": "Cl 93%"}, {"frequency_cm-1": 122, "symmetry": "B1u (∥ c)", "relative_intensity": 0, "raman_active": false, "kinetic_energy": "Co 52%, Cl 46%"}, {"frequency_cm-1": 123, "symmetry": "B1g", "relative_intensity": null, "raman_active": true, "kinetic_energy": "Cl 46%, Co 29%, O 23%"}, {"frequency_cm-1": 125, "symmetry": "B2g", "relative_intensity": null, "raman_active": true, "kinetic_energy": "Cl 92%"}, {"frequency_cm-1": 131, "symmetry": "B2g", "relative_intensity": null, "raman_active": true, "kinetic_energy": "Cl 87%"}, {"frequency_cm-1": 135, "symmetry": "B2u (∥ b)", "relative_intensity": 0, "raman_active": false, "kinetic_energy": "Cl 93%"}, {"frequency_cm-1": 137, "symmetry": "Ag", "relative_intensity": null, "raman_active": true, "kinetic_energy": "Cl 88%"}, {"frequency_cm-1": 139, "symmetry": "B1u (∥ c)", "relative_intensity": 0, "raman_active": false, "kinetic_energy": "Cl 78%, O 17%"}, {"frequency_cm-1": 142, "symmetry": "B3u (∥ a)", "relative_intensity": 5, "raman_active": false, "kinetic_energy": "Co 44%, Cl 38%"}, {"frequency_cm-1": 142, "symmetry": "Au", "relative_intensity": null, "raman_active": false, "kinetic_energy": "Cl 62%, O 20%, Co 15%"}, {"frequency_cm-1": 150, "symmetry": "Ag", "relative_intensity": null, "raman_active": true, "kinetic_energy": "Cl 74%, Co 17%"}, {"frequency_cm-1": 151, "symmetry": "B3g", "relative_intensity": null, "raman_active": true, "kinetic_energy": "Cl 58%, Co 25%"}, {"frequency_cm-1": 153, "symmetry": "B2g", "relative_intensity": null, "raman_active": true, "kinetic_energy": "Cl 65%, O 17%"}, {"frequency_cm-1": 156, "symmetry": "B1u (∥ c)", "relative_intensity": 2, "raman_active": false, "kinetic_energy": "Cl 38%, O 30%, Co 27%"}, {"frequency_cm-1": 158, "symmetry": "B3g", "relative_intensity": null, "raman_active": true, "kinetic_energy": "Cl 56%, Co 21%, O 20%"}, {"frequency_cm-1": 159, "symmetry": "B2u (∥ b)", "relative_intensity": 0, "raman_active": false, "kinetic_energy": "Cl 77%"}, {"frequency_cm-1": 161, "symmetry": "B3u (∥ a)", "relative_intensity": 0, "raman_active": false, "kinetic_energy": "Cl 40%, Co 37%, O 19%"}, {"frequency_cm-1": 162, "symmetry": "B1g", "relative_intensity": null, "raman_active": true, "kinetic_energy": "O 34%, Co 34%, Cl 28%"}, {"frequency_cm-1": 163, "symmetry": "Au", "relative_intensity": null, "raman_active": false, "kinetic_energy": "Cl 78%, O 17%"}, {"frequency_cm-1": 171, "symmetry": "B1g", "relative_intensity": null, "raman_active": true, "kinetic_energy": "Cl 52%, O 39%"}, {"frequency_cm-1": 173, "symmetry": "B2u (∥ b)", "relative_intensity": 1, "raman_active": false, "kinetic_energy": "Cl 78%"}, {"frequency_cm-1": 179, "symmetry": "B3g", "relative_intensity": null, "raman_active": true, "kinetic_energy": "O 44%, Cl 42%"}, {"frequency_cm-1": 183, "symmetry": "B3u (∥ a)", "relative_intensity": 0, "raman_active": false, "kinetic_energy": "Cl 61%, O 34%"}, {"frequency_cm-1": 183, "symmetry": "B2g", "relative_intensity": null, "raman_active": true, "kinetic_energy": "Cl 73%, O 22%"}, {"frequency_cm-1": 188, "symmetry": "B1u (∥ c)", "relative_intensity": 4, "raman_active": false, "kinetic_energy": "Cl 56%, O 25%, Co 16%"}, {"frequency_cm-1": 197, "symmetry": "Ag", "relative_intensity": null, "raman_active": true, "kinetic_energy": "O 73%", "motion": "shifts H₂O groups"}, {"frequency_cm-1": 198, "symmetry": "Au", "relative_intensity": null, "raman_active": false, "kinetic_energy": "O 46%, Co 29%, Cl 20%"}, {"frequency_cm-1": 198, "symmetry": "B2u (∥ b)", "relative_intensity": 1, "raman_active": false, "kinetic_energy": "O 58%, Co 28%", "motion": "shifts H₂O groups"}, {"frequency_cm-1": 201, "symmetry": "B2g", "relative_intensity": null, "raman_active": true, "kinetic_energy": "O 51%, Co 29%", "motion": "shifts H₂O groups"}, {"frequency_cm-1": 206, "symmetry": "B1u (∥ c)", "relative_intensity": 0, "raman_active": false, "kinetic_energy": "Cl 50%, Co 27%, O 20%"}, {"frequency_cm-1": 209, "symmetry": "B3g", "relative_intensity": null, "raman_active": true, "kinetic_energy": "Cl 46%, O 28%, Co 21%"}, {"frequency_cm-1": 211, "symmetry": "Ag", "relative_intensity": null, "raman_active": true, "kinetic_energy": "Cl 71%, Co 19%"}, {"frequency_cm-1": 212, "symmetry": "B1g", "relative_intensity": null, "raman_active": true, "kinetic_energy": "Cl 49%, Co 32%, O 17%"}, {"frequency_cm-1": 213, "symmetry": "B3u (∥ a)", "relative_intensity": 0, "raman_active": false, "kinetic_energy": "Cl 62%, O 18%, Co 17%"}, {"frequency_cm-1": 214, "symmetry": "Au", "relative_intensity": null, "raman_active": false, "kinetic_energy": "Cl 54%, O 33%"}, {"frequency_cm-1": 223, "symmetry": "B2u (∥ b)", "relative_intensity": 0, "raman_active": false, "kinetic_energy": "O 61%, Cl 27%", "motion": "shifts H₂O groups"}, {"frequency_cm-1": 223, "symmetry": "B2g", "relative_intensity": null, "raman_active": true, "kinetic_energy": "O 69%, Cl 20%", "motion": "shifts H₂O groups"}, {"frequency_cm-1": 225, "symmetry": "B1u (∥ c)", "relative_intensity": 0, "raman_active": false, "kinetic_energy": "O 58%, Co 18%", "motion": "shifts H₂O groups"}, {"frequency_cm-1": 231, "symmetry": "Ag", "relative_intensity": null, "raman_active": true, "kinetic_energy": "O 54%, Cl 34%", "motion": "shifts H₂O groups"}, {"frequency_cm-1": 235, "symmetry": "Au", "relative_intensity": null, "raman_active": false, "kinetic_energy": "O 50%, Cl 42%", "motion": "shifts H₂O groups"}, {"frequency_cm-1": 239, "symmetry": "B1g", "relative_intensity": null, "raman_active": true, "kinetic_energy": "O 49%, Cl 25%", "motion": "shifts H₂O groups"}, {"frequency_cm-1": 241, "symmetry": "B3u (∥ a)", "relative_intensity": 5, "raman_active": false, "kinetic_energy": "O 45%, Cl 44%"}, {"frequency_cm-1": 242, "symmetry": "B2g", "relative_intensity": null, "raman_active": true, "kinetic_energy": "Cl 87%"}, {"frequency_cm-1": 244, "symmetry": "B3g", "relative_intensity": null, "raman_active": true, "kinetic_energy": "Cl 49%, O 42%"}, {"frequency_cm-1": 246, "symmetry": "B2u (∥ b)", "relative_intensity": 0, "raman_active": false, "kinetic_energy": "Cl 83%"}, {"frequency_cm-1": 326, "symmetry": "B3u (∥ a)", "relative_intensity": 0, "raman_active": false, "kinetic_energy": "O 72%, Co 20%", "motion": "shifts H₂O groups"}, {"frequency_cm-1": 334, "symmetry": "B1u (∥ c)", "relative_intensity": 0, "raman_active": false, "kinetic_energy": "O 69%, Co 21%", "motion": "shifts H₂O groups"}, {"frequency_cm-1": 335, "symmetry": "B3g", "relative_intensity": null, "raman_active": true, "kinetic_energy": "O 67%, Co 20%", "motion": "shifts H₂O groups"}, {"frequency_cm-1": 338, "symmetry": "B1g", "relative_intensity": null, "raman_active": true, "kinetic_energy": "O 63%, Co 26%", "motion": "shifts H₂O groups"}, {"frequency_cm-1": 354, "symmetry": "Ag", "relative_intensity": null, "raman_active": true, "kinetic_energy": "O 77%", "motion": "shifts H₂O groups"}, {"frequency_cm-1": 355, "symmetry": "B2u (∥ b)", "relative_intensity": 2, "raman_active": false, "kinetic_energy": "O 74%", "motion": "shifts H₂O groups"}, {"frequency_cm-1": 356, "symmetry": "Au", "relative_intensity": null, "raman_active": false, "kinetic_energy": "O 75%", "motion": "shifts H₂O groups"}, {"frequency_cm-1": 359, "symmetry": "B2g", "relative_intensity": null, "raman_active": true, "kinetic_energy": "O 74%", "motion": "shifts H₂O groups"}, {"frequency_cm-1": 501, "symmetry": "B2u (∥ b)", "relative_intensity": 0, "raman_active": false, "kinetic_energy": "H 97%", "motion": "turns H₂O groups"}, {"frequency_cm-1": 502, "symmetry": "B2g", "relative_intensity": null, "raman_active": true, "kinetic_energy": "H 96%", "motion": "turns H₂O groups"}, {"frequency_cm-1": 505, "symmetry": "B3u (∥ a)", "relative_intensity": 9, "raman_active": false, "kinetic_energy": "H 96%", "motion": "turns H₂O groups"}, {"frequency_cm-1": 507, "symmetry": "Au", "relative_intensity": null, "raman_active": false, "kinetic_energy": "H 96%", "motion": "turns H₂O groups"}, {"frequency_cm-1": 507, "symmetry": "B3g", "relative_intensity": null, "raman_active": true, "kinetic_energy": "H 95%", "motion": "turns H₂O groups"}, {"frequency_cm-1": 515, "symmetry": "Ag", "relative_intensity": null, "raman_active": true, "kinetic_energy": "H 96%", "motion": "turns H₂O groups"}, {"frequency_cm-1": 528, "symmetry": "B1u (∥ c)", "relative_intensity": 3, "raman_active": false, "kinetic_energy": "H 95%", "motion": "turns H₂O groups"}, {"frequency_cm-1": 535, "symmetry": "B1g", "relative_intensity": null, "raman_active": true, "kinetic_energy": "H 94%", "motion": "turns H₂O groups"}, {"frequency_cm-1": 664, "symmetry": "B3u (∥ a)", "relative_intensity": 0, "raman_active": false, "kinetic_energy": "H 91%", "motion": "turns H₂O groups"}, {"frequency_cm-1": 664, "symmetry": "B2u (∥ b)", "relative_intensity": 22, "raman_active": false, "kinetic_energy": "H 91%", "motion": "turns H₂O groups"}, {"frequency_cm-1": 670, "symmetry": "B1u (∥ c)", "relative_intensity": 0, "raman_active": false, "kinetic_energy": "H 91%", "motion": "turns H₂O groups"}, {"frequency_cm-1": 671, "symmetry": "Au", "relative_intensity": null, "raman_active": false, "kinetic_energy": "H 92%", "motion": "turns H₂O groups"}, {"frequency_cm-1": 683, "symmetry": "B2g", "relative_intensity": null, "raman_active": true, "kinetic_energy": "H 93%", "motion": "turns H₂O groups"}, {"frequency_cm-1": 685, "symmetry": "B3g", "relative_intensity": null, "raman_active": true, "kinetic_energy": "H 92%", "motion": "turns H₂O groups"}, {"frequency_cm-1": 712, "symmetry": "B1g", "relative_intensity": null, "raman_active": true, "kinetic_energy": "H 92%", "motion": "turns H₂O groups"}, {"frequency_cm-1": 717, "symmetry": "B3u (∥ a)", "relative_intensity": 0, "raman_active": false, "kinetic_energy": "H 96%", "motion": "turns H₂O groups"}, {"frequency_cm-1": 717, "symmetry": "B2u (∥ b)", "relative_intensity": 0, "raman_active": false, "kinetic_energy": "H 96%", "motion": "turns H₂O groups"}, {"frequency_cm-1": 718, "symmetry": "Ag", "relative_intensity": null, "raman_active": true, "kinetic_energy": "H 93%", "motion": "turns H₂O groups"}, {"frequency_cm-1": 732, "symmetry": "B3g", "relative_intensity": null, "raman_active": true, "kinetic_energy": "H 96%", "motion": "turns H₂O groups"}, {"frequency_cm-1": 732, "symmetry": "B2g", "relative_intensity": null, "raman_active": true, "kinetic_energy": "H 97%", "motion": "turns H₂O groups"}, {"frequency_cm-1": 742, "symmetry": "Ag", "relative_intensity": null, "raman_active": true, "kinetic_energy": "H 97%", "motion": "turns H₂O groups"}, {"frequency_cm-1": 744, "symmetry": "Au", "relative_intensity": null, "raman_active": false, "kinetic_energy": "H 96%", "motion": "turns H₂O groups"}, {"frequency_cm-1": 761, "symmetry": "B1g", "relative_intensity": null, "raman_active": true, "kinetic_energy": "H 96%", "motion": "turns H₂O groups"}, {"frequency_cm-1": 763, "symmetry": "B1u (∥ c)", "relative_intensity": 0, "raman_active": false, "kinetic_energy": "H 95%", "motion": "turns H₂O groups"}, {"frequency_cm-1": 1626, "symmetry": "B3u (∥ a)", "relative_intensity": 1, "raman_active": false, "kinetic_energy": "H 93%", "motion": "bends H₂O groups"}, {"frequency_cm-1": 1627, "symmetry": "B1g", "relative_intensity": null, "raman_active": true, "kinetic_energy": "H 93%", "motion": "bends H₂O groups"}, {"frequency_cm-1": 1628, "symmetry": "Ag", "relative_intensity": null, "raman_active": true, "kinetic_energy": "H 93%", "motion": "bends H₂O groups"}, {"frequency_cm-1": 1629, "symmetry": "B2u (∥ b)", "relative_intensity": 0, "raman_active": false, "kinetic_energy": "H 93%", "motion": "bends H₂O groups"}, {"frequency_cm-1": 1631, "symmetry": "B3g", "relative_intensity": null, "raman_active": true, "kinetic_energy": "H 93%", "motion": "bends H₂O groups"}, {"frequency_cm-1": 1633, "symmetry": "B2g", "relative_intensity": null, "raman_active": true, "kinetic_energy": "H 93%", "motion": "bends H₂O groups"}, {"frequency_cm-1": 1636, "symmetry": "B1u (∥ c)", "relative_intensity": 8, "raman_active": false, "kinetic_energy": "H 93%", "motion": "bends H₂O groups"}, {"frequency_cm-1": 1650, "symmetry": "Au", "relative_intensity": null, "raman_active": false, "kinetic_energy": "H 93%", "motion": "bends H₂O groups"}, {"frequency_cm-1": 3431, "symmetry": "B1u (∥ c)", "relative_intensity": 14, "raman_active": false, "kinetic_energy": "H 96%", "motion": "stretches O–H symmetrically"}, {"frequency_cm-1": 3437, "symmetry": "B1g", "relative_intensity": null, "raman_active": true, "kinetic_energy": "H 95%", "motion": "stretches O–H"}, {"frequency_cm-1": 3439, "symmetry": "B3g", "relative_intensity": null, "raman_active": true, "kinetic_energy": "H 96%", "motion": "stretches O–H symmetrically"}, {"frequency_cm-1": 3442, "symmetry": "Au", "relative_intensity": null, "raman_active": false, "kinetic_energy": "H 95%", "motion": "stretches O–H"}, {"frequency_cm-1": 3444, "symmetry": "Ag", "relative_intensity": null, "raman_active": true, "kinetic_energy": "H 95%", "motion": "stretches O–H"}, {"frequency_cm-1": 3446, "symmetry": "B3u (∥ a)", "relative_intensity": 100, "raman_active": false, "kinetic_energy": "H 95%", "motion": "stretches O–H"}, {"frequency_cm-1": 3451, "symmetry": "B2g", "relative_intensity": null, "raman_active": true, "kinetic_energy": "H 96%", "motion": "stretches O–H symmetrically"}, {"frequency_cm-1": 3455, "symmetry": "B2u (∥ b)", "relative_intensity": 3, "raman_active": false, "kinetic_energy": "H 94%", "motion": "stretches O–H"}, {"frequency_cm-1": 3495, "symmetry": "B1g", "relative_intensity": null, "raman_active": true, "kinetic_energy": "H 93%", "motion": "stretches O–H"}, {"frequency_cm-1": 3497, "symmetry": "Ag", "relative_intensity": null, "raman_active": true, "kinetic_energy": "H 94%", "motion": "stretches O–H"}, {"frequency_cm-1": 3498, "symmetry": "B3u (∥ a)", "relative_intensity": 30, "raman_active": false, "kinetic_energy": "H 94%", "motion": "stretches O–H"}, {"frequency_cm-1": 3504, "symmetry": "B2u (∥ b)", "relative_intensity": 2, "raman_active": false, "kinetic_energy": "H 94%", "motion": "stretches O–H"}, {"frequency_cm-1": 3517, "symmetry": "B3g", "relative_intensity": null, "raman_active": true, "kinetic_energy": "H 93%", "motion": "stretches O–H antisymmetrically"}, {"frequency_cm-1": 3523, "symmetry": "B1u (∥ c)", "relative_intensity": 66, "raman_active": false, "kinetic_energy": "H 93%", "motion": "stretches O–H antisymmetrically"}, {"frequency_cm-1": 3523, "symmetry": "B2g", "relative_intensity": null, "raman_active": true, "kinetic_energy": "H 92%", "motion": "stretches O–H antisymmetrically"}, {"frequency_cm-1": 3544, "symmetry": "Au", "relative_intensity": null, "raman_active": false, "kinetic_energy": "H 93%", "motion": "stretches O–H antisymmetrically"}]}, "ground_state": {"method": "r²SCAN+U", "program": "dft", "energy_above_hull_meV_per_atom": 0, "magnetic_order": "antiferromagnetic"}, "notes_on_the_results": {"notes": ["The Born charges, as means over directions and each element's atoms, are 1.34 for Cs, 2.09 for Co, −1.16 for O, 0.60 for H and −1.16 for Cl. A line's dipole needn't follow from the mean Born charges, since their principal values run from −1.46 to −0.74 for O, from 0.28 to 1.21 for H and from −1.65 to −0.79 for Cl."]}, "run_times": {"this_property": ["r²SCAN+U finite-difference Γ-point phonons with their ground state (44 atoms, 18 k-points, spin-polarised): 23 min on 16 vCPUs (AMD EPYC).", "r²SCAN+U single point with Berry-phase polarisation, 34 runs (44 atoms, 24 k-points, spin-polarised): 15 s to 1.9 min each on 16 vCPUs, summing to 39 min.", "HSE06 single point (44 atoms, 4 k-points, spin-polarised): 41 s on 16 vCPUs (AMD EPYC).", "HSE06 DFPT permittivity and Born charges with their ground state (44 atoms, 4 k-points, further k-points of its own for the field's response, spin-polarised): 11 min on 32 vCPUs (Intel Xeon).", "Together these used 23 vCPU-hours."]}}